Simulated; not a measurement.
{"property": "capture of carriers at a defect's level", "host": "4H-SiC", "formula": "SiC", "space_group": "P6_3mc", "defect": "Ge on a site of Si next to a vacancy of C", "symbol": "Ge_Si–v_C", "level": "(+1/0)", "lies_on": "the hexagonal site of Si and the quasi-cubic site of C", "series": ["Capture at the levels of Ge_Si–v_C in 4H-SiC", "Capture at the (+1/0) level of Ge_Si in 4H-SiC, alone and with a neighbouring defect", "Capture at the (+1/0) level of v_C in 4H-SiC, alone and with a neighbouring defect"], "method": "Every value is calculated by DFT, and not measured, in our plane-wave PAW DFT code. Each is under its method's name: the screened hybrid HSE06; DD-r²SCAN, which is r²SCAN with a share of 1/ε∞ = 0.151 of unscreened exact exchange; the middle-range hybrid HISS; or plain r²SCAN, whose gap is too narrow. The cell has 160 sites, on r²SCAN's lattice, with a shifted 2×2×2 k-mesh and smooth cutoffs centred on 390 eV (HSE06, DD-r²SCAN, HISS and r²SCAN). Each charge's start came from a search of many sites, shapes and spins in r²SCAN and HSE06, on an earlier build. HSE06 relaxed those starts. To find two states that a downhill path joins, one charge's structure is then given the other charge and relaxed. Each method relaxed both states at those spins, and followed each along the line through the minima, with closed shells kept unpolarised. Lower electronic states were searched for at both minima's structures, and not at the other points. The points take a looser SCF tolerance than the default, which moved a test's energy by under 0.2 meV. Where the carrier leaves its orbital on the defect, the difference of the two curves is extended as a straight line. Levels have Kumagai and Oba's correction (Phys. Rev. B 89, 195205), and count from that method's own band edges. The ions beyond the cell are added, as a second vibration that a point charge displaces, to the relaxation energies, Huang–Rhys factors, light, barriers and cross-sections. Cross-sections follow Alkauskas, Yan and Van de Walle (Phys. Rev. B 90, 075202), on each method's anharmonic curves. All take HSE06's electron–phonon coupling with the bands within 26 meV of the edge, uncorrected for the cell's charge, and a point charge's Sommerfeld factor at HSE06's harmonic mean mass. That analysis is by our own code. There is no spin–orbit coupling, dispersion term, vibrational entropy or narrowing of the gap by vibrations.", "lab_check": {"result": "This kind missed most of the marks that were set before it was compared with measurements. Only its levels passed. The figures are HSE06's, mostly for Si, Ge and GaN, and no gate oxide or silicon nitride was checked.", "levels": "Passed in HSE06 and DD-r²SCAN, and missed in the other two. 55 of 57 were found, and missed by 0.13 eV on average (10% of the gap), and by up to 0.67. DD-r²SCAN's missed by 0.13, HISS's by 0.18 and r²SCAN's by 0.28. Differences within a host missed by 0.14 eV, which is 90% of their mean size, though those over 0.2 eV had the right sign in 93% of pairs. The only three in oxides (Ga₂O₃ and ZnO) were all about 0.4 eV too shallow (34 to 71% of their depth). HSE06's gaps of GaN and AlN are 8% too narrow, and the other hybrids' 5 to 16% too wide. Oxides' gaps may be further off.", "relaxation_energies": "Missed. 20 were too large by 0.17 eV on average (53% of the measured mean), as an offset and not a factor, and the other hybrids' were larger still. In GaN about 0.07 eV of that comes from how the measured ones are defined. Changes within a host were good to 28%, and those over 0.1 eV had the right sign in 96% of pairs. Ten phonon energies were 37% too low, largely as they leave out the ions beyond the cell.", "light": "Missed. All 16 energies were too low, by 0.45 eV on average (17%; DD-r²SCAN's missed by 12% and HISS's by 11%) and by up to 1.3 in ZnO, though changes over 0.2 eV within a host all had the right sign. Ten widths in GaN were within 11% on average, but their order was unreliable.", "cross_sections": "Missed badly. 30 of 44 got a value. The 16 that release under three times their relaxation energy were off by a median factor of 10, and by up to 10⁵. The other 14 were off by a median factor of about 6,000, and by up to 10¹⁰ or more, nearly all too low, as were all 7 at attractive centres.", "barriers": "Missed. The cross-sections' own had a value for only 11, which missed by 0.02 eV on average, or as much as their size. Of the 16 classical barriers on the curves, 8 were under 0.1 eV, and the rest were 0.12 to 2.3 eV. So a high barrier or a small cross-section here doesn't show that the real capture is slow."}, "known_error": "A random sample, of 69 levels of 25 defects, was repeated in HSE06 in a cell about twice as large, at one k-point. In gaps over 2 eV the levels moved by 0.3% of the gap on average, the relaxation energies by 1.5% of their mean and the barriers by 5% of theirs. In narrower gaps those were 1.3%, 7% and 27%, the last mostly in a few cases. Cross-sections typically moved under twofold, but at worst by over 10⁵ (in Ge). By the later, fuller set of those repeats, about one in nine distances between the minima, and one in seven Huang–Rhys factors, moved by 10% or more. Searching 26 crossings in all coordinates changed their barriers by about 20% of their mean, and lowered 5 by over 0.1 eV. In a small cell, VASP's HSE06 repeated 172 sums of the two relaxation energies to 0.3% of their mean in the wider gaps, and to 0.5% in the narrower. In one more it ended in another electronic state, and was 55% higher. A barrier that rests on an extended curve is rough. Searching 61 defects again, with three times the random moves, found a lower state at 7 of their 183 stable charges (4%).", "definitions": "Q is the mass-weighted distance along the straight line from the higher charge's minimum (x = 0) to the lower's (x = 1). A charge's relaxation energy is its energy at the other's structure above its own minimum. Its phonon energy is from the cell's curvature along Q about that minimum, and its Huang–Rhys factor counts the phonons in its relaxation. A barrier on the curves is the least classical energy at which the two states meet, with the carrier at its band's edge. Tunnelling or a crossing off the line can make a real activation energy far lower, and a repulsive centre's field adds to it. Marcus's is (released − λ)²/4λ, for the mean relaxation energy λ, where the two are within twofold. A capture is inverted if it releases more than the final charge's relaxation energy. Light's energies are vertical ones, between the level and that band's edge. They're given where they lie in the gap and both charges keep the carrier on the defect, and don't show that it glows. A width is at half height, for a Gaussian. It takes one vibration along the line for all those in the cell, and so is narrower than they would give wherever soft and stiff ones both take part. A cross-section is for direct capture by many phonons alone, into one final structure, and is the coefficient over √(3kT/m), with the density-of-states mass. It leaves out capture through excited or hydrogen-like states, other vibrations, Auger capture and light, so a real one can be far larger. The carrier is taken to be in its band, though many oxides trap holes by themselves. A host's atom between the sites, with an empty site beside it, has sometimes just swung aside by about 1 Å, with its bonds whole. A small v is a vacancy.", "notes_with_values_in_HSE06_unless_they_name_another_method": ["Some of these results are doubtful; see the notes after them."], "band_gap_eV": {"HSE06": 3.14, "DD-r²SCAN": 3.5, "HISS": 3.68, "r²SCAN": 2.61}, "level_above_valence_band_eV": {"HSE06": 1.72, "DD-r²SCAN": 1.94, "HISS": 2.07, "r²SCAN": 1.41}, "distance_between_the_minima_u½Å": {"HSE06": 1.98, "DD-r²SCAN": 2.01, "HISS": 2.07, "r²SCAN": 1.96}, "longest_move_of_an_atom_Å": {"HSE06": 0.16, "DD-r²SCAN": 0.16, "HISS": 0.17, "r²SCAN": 0.16}, "part_of_each_relaxation_energy_from_ions_beyond_the_cell_eV": 0.09, "states": [{"charge": 1, "net_spin_μB": 1, "structure_in_HSE06": "One Ge lies on a 4-fold site of Si, with 3 C at 1.95 to 2.01 Å. A 4-fold site of C is empty, 1.81 Å from the Ge.", "relaxation_energy_eV": {"HSE06": 0.67, "DD-r²SCAN": 0.71, "HISS": 0.77, "r²SCAN": 0.64}, "phonon_energy_meV": {"HSE06": 35, "DD-r²SCAN": 35, "HISS": 36, "r²SCAN": 35}, "Huang_Rhys_factor": {"HSE06": 18.0, "DD-r²SCAN": 18.0, "HISS": 20.0, "r²SCAN": 17.0}}, {"charge": 0, "net_spin_μB": 0, "structure_in_HSE06": "One Ge lies on a 4-fold site of Si, with 3 C at 1.96 to 2.09 Å. A 4-fold site of C is empty, 1.76 Å from the Ge.", "relaxation_energy_eV": {"HSE06": 0.64, "DD-r²SCAN": 0.66, "HISS": 0.71, "r²SCAN": 0.6}, "phonon_energy_meV": {"HSE06": 37, "DD-r²SCAN": 37, "HISS": 38, "r²SCAN": 36}, "Huang_Rhys_factor": {"HSE06": 16.0, "DD-r²SCAN": 16.0, "HISS": 17.0, "r²SCAN": 15.0}}], "electron_capture": {"reaction": "Ge_Si–v_C(+1) + e⁻ → Ge_Si–v_C(0)", "centre": "attractive", "energy_released_eV": {"HSE06": 1.42, "DD-r²SCAN": 1.56, "HISS": 1.61, "r²SCAN": 1.2}, "barrier_rests_on_an_extended_curve_in": "HSE06, DD-r²SCAN, HISS and r²SCAN", "Marcus's_barrier_eV": {"HSE06": 0.22, "DD-r²SCAN": 0.29, "HISS": 0.26, "r²SCAN": 0.14}, "emitted_light_eV": {"HSE06": 0.78, "DD-r²SCAN": 0.91, "HISS": 0.9, "r²SCAN": 0.6}, "its_width_at_0_K_eV": {"HSE06": 0.38, "DD-r²SCAN": 0.39, "HISS": 0.4, "r²SCAN": 0.37}, "absorbed_light_that_frees_the_carrier_eV": {"HSE06": 2.1, "DD-r²SCAN": 2.27, "HISS": 2.37, "r²SCAN": 1.84}, "doubts_on_the_cross_section": "An attractive centre often captures much faster through its hydrogen-like states.", "direct_multiphonon_cross_section_at_300_K_cm²": {"HSE06": 2.2e-17, "DD-r²SCAN": 3.9e-18, "HISS": 7.1e-18, "r²SCAN": 1.7e-16}, "its_range_among_the_hybrids_in_decades": 0.8, "in_HSE06": {"coupling_eV_per_u½Å": 0.013, "coupling_taken_at": "Ge_Si–v_C(0)", "Sommerfeld_factor_at_300_K": 9.5, "coefficient_at_300_K_cm³_per_s": 4.3e-10, "cross_section_cm²": {"150 K": 1.7e-17, "450 K": 3.8e-17}, "its_activation_energy_near_300_K_eV": 0.03}}, "hole_capture": {"reaction": "Ge_Si–v_C(0) + h⁺ → Ge_Si–v_C(+1)", "centre": "neutral", "energy_released_eV": {"HSE06": 1.72, "DD-r²SCAN": 1.94, "HISS": 2.07, "r²SCAN": 1.41}, "barrier_rests_on_an_extended_curve_in": "r²SCAN", "Marcus's_barrier_eV": {"HSE06": 0.43, "DD-r²SCAN": 0.58, "HISS": 0.6, "r²SCAN": 0.25}, "emitted_light_eV": {"HSE06": 1.04, "DD-r²SCAN": 1.23, "HISS": 1.31, "r²SCAN": 0.76}, "its_width_at_0_K_eV": {"HSE06": 0.41, "DD-r²SCAN": 0.42, "HISS": 0.44, "r²SCAN": 0.4}, "absorbed_light_that_frees_the_carrier_eV": {"HSE06": 2.36, "DD-r²SCAN": 2.6, "HISS": 2.79, "r²SCAN": 2.01}, "direct_multiphonon_cross_section_at_300_K_cm²": {"HSE06": 1.7e-18, "DD-r²SCAN": 1.1e-19, "HISS": 6.6e-20, "r²SCAN": 6.5e-17}, "its_range_among_the_hybrids_in_decades": 1.4, "in_HSE06": {"coupling_eV_per_u½Å": 0.035, "coupling_taken_at": "Ge_Si–v_C(+1)", "Sommerfeld_factor_at_300_K": 1.0, "coefficient_at_300_K_cm³_per_s": 1.6e-11, "cross_section_cm²": {"150 K": 7.1e-19, "450 K": 4.8e-18}, "its_activation_energy_near_300_K_eV": 0.05}}, "agreement_between_methods": {"the_level_lies": {"in the gap's upper half": "HSE06, DD-r²SCAN, HISS and r²SCAN"}, "the_lower_barrier_on_the_curves_is": {"the electron's": "HSE06, DD-r²SCAN, HISS and r²SCAN"}, "the_electron's_capture_is": {"inverted": "HSE06, DD-r²SCAN, HISS and r²SCAN"}, "the_hole's_capture_is": {"inverted": "HSE06, DD-r²SCAN, HISS and r²SCAN"}, "range_of_λ_among_the_hybrids_as_percent_of_its_mean": 12}, "atoms_in_HSE06": {"orbital_that_takes_the_carrier": "By Löwdin's projections at x = 0.5 and one k-point, which can make like atoms differ, it has 16% on Si1 (mostly p), 16% on Si2 (mostly p), 15% on Ge1 (mostly p) and 11% on Si3 (mostly p), and 6% on the half of the atoms that is furthest from the defect.", "bonds_and_near_distances_that_change_most_Å_from_+1_to_0": ["Si2–Si1 3.085 → 2.768", "Si3–Ge1 2.972 → 2.718", "Si2–Si3 3.268 → 3.179", "Si2–C6 1.899 → 1.987", "C5–Si1 1.899 → 1.987", "C3–Ge1 2.013 → 2.094", "Si3–C4 1.888 → 1.957", "Si4–C7 1.895 → 1.871", "C8–Si5 1.895 → 1.870"], "shortest_distances_between_a_vacancy's_neighbours_Å": ["Si–Ge 2.97 → 2.72 (3.08 in the perfect crystal)", "Si–Si 3.08 → 2.77 (3.08 in the perfect crystal)", "Si–Ge 3.12 → 3.07 (3.08 in the perfect crystal)", "Si–Ge 3.12 → 3.07 (3.08 in the perfect crystal)", "Si–Si 3.27 → 3.18 (3.08 in the perfect crystal)", "Si–Si 3.27 → 3.18 (3.08 in the perfect crystal)"], "columns": "atom | place at x = 0, in Å from the defect's middle | move to x = 1, in Å | moments at x = 0 and 1, in μB | Bader charges likewise", "nearest_atoms": ["Ge1 | 0.75 0.43 0.25 | -0.02 -0.01 -0.13 | 0.14 0.00 | 1.08 1.03", "C1 | 2.39 -0.47 -0.30 | 0.03 0.01 -0.01 | 0.04 0.00 | -2.52 -2.56", "C2 | 0.79 2.31 -0.29 | 0.02 0.03 -0.01 | 0.04 0.00 | -2.52 -2.56", "Si1 | -0.82 -2.26 0.45 | -0.10 0.12 0.02 | 0.15 0.00 | 2.25 2.06", "Si2 | -2.37 0.41 0.45 | 0.05 -0.15 0.02 | 0.15 0.00 | 2.25 2.07", "Si3 | -0.67 -0.39 -2.23 | 0.09 0.05 0.10 | 0.11 0.00 | 2.35 2.20", "C3 | 0.75 0.43 2.27 | -0.02 -0.01 -0.05 | 0.00 0.00 | -2.49 -2.49", "C4 | -2.25 -1.30 -2.71 | 0.04 0.02 0.04 | 0.00 0.00 | -2.80 -2.77", "C5 | 0.75 -3.05 -0.25 | -0.04 0.05 0.01 | 0.00 0.00 | -2.81 -2.76", "C6 | -2.27 2.18 -0.25 | 0.02 -0.06 0.01 | 0.00 0.00 | -2.81 -2.76", "C7 | -2.32 -3.11 -0.25 | -0.03 -0.02 0.01 | 0.03 0.00 | -2.85 -2.87", "C8 | -3.85 -0.45 -0.25 | -0.03 -0.01 0.01 | 0.03 0.00 | -2.85 -2.87", "Si4 | -2.30 -4.89 0.39 | -0.01 0.00 0.00 | 0.01 0.00 | 2.85 2.86", "Si5 | -5.39 0.46 0.39 | 0.00 -0.01 0.00 | 0.01 0.00 | 2.85 2.86"]}, "curves_in_HSE06": {"columns": "x | Q in u½Å | the cell's energy in eV above its own minimum, of Ge_Si–v_C(+1) | of Ge_Si–v_C(0). Brackets mark a point that the curve leaves out, as one charge's electrons are changing their state there or before it, and a dash one that wasn't obtained.", "points": ["-2.78 | -5.53 | 3.738 | –", "-1.04 | -2.07 | 0.474 | (1.768)", "-0.49 | -0.98 | 0.135 | 1.135", "0.00 | 0.00 | 0.000 | 0.552", "0.25 | 0.50 | 0.036 | 0.322", "0.50 | 0.99 | 0.145 | 0.148", "0.75 | 1.49 | 0.328 | 0.038", "1.00 | 1.98 | 0.586 | 0.000", "1.48 | 2.94 | 1.293 | 0.159", "1.92 | 3.81 | 2.177 | 0.628", "2.34 | 4.64 | (3.223) | 1.433", "2.75 | 5.45 | – | 2.644"]}, "host_crystal": {"primitive_cell_Å": ["3.0779 0.0000 0.0000", "-1.5390 2.6655 0.0000", "0.0000 0.0000 10.0772"], "supercell_matrix": [[0, 4, 0], [2, -1, -1], [-5, -2, 0]], "nearest_image_Å": 12.3, "means_over_directions_in_r²SCAN": {"optical_permittivity": 6.64, "static_permittivity": 10.0, "mean_longitudinal_optical_phonon_meV": 121}, "masses_of_one_band_and_valley_in_HSE06": {"electron": {"density_of_states": 0.35, "harmonic_mean": 0.34}, "hole": {"density_of_states": 1.6, "harmonic_mean": 0.68}}}, "notes_on_the_results": {"notes_with_values_in_HSE06_unless_they_name_another_method": ["At the other charge's structure Ge_Si–v_C(0) has a lower electronic state than the one whose values are given: by 0.09 eV in DD-r²SCAN (net spin 0 μB) and 0.07 eV in HISS (net spin 0 μB)."]}, "run_times": ["HSE06 relaxation and search for lower electronic states in our DFT code, 3 runs (159 atoms): 20 to 24 s each on one H100.", "HSE06 in our DFT code: both charges' relaxations, the points of both curves, and the searches for lower electronic states (159 atoms): 175 s on one H100.", "HSE06 relaxation of the perfect supercell, and band edges in the primitive cell, in our DFT code (160 atoms): 12 s on one H200.", "HSE06 electron–phonon couplings with the band edges in our DFT code (159 atoms): 107 s on one H100.", "DD-r²SCAN in our DFT code: both charges' relaxations, the points of both curves, and the searches for lower electronic states (159 atoms): 282 s on one H100.", "DD-r²SCAN relaxation of the perfect supercell, and band edges in the primitive cell, in our DFT code (160 atoms): 15 s on one H100.", "HISS in our DFT code: both charges' relaxations, the points of both curves, and the searches for lower electronic states (159 atoms): 225 s on one H100.", "HISS relaxation of the perfect supercell, and band edges in the primitive cell, in our DFT code (160 atoms): 33 s on one H200.", "r²SCAN in our DFT code: both charges' relaxations, the points of both curves, and the searches for lower electronic states (159 atoms): 1,229 s on 32 vCPUs (AMD EPYC 9755).", "r²SCAN relaxation of the perfect supercell, and band edges in the primitive cell, in our DFT code (160 atoms): 17 s on 32 vCPUs (AMD EPYC)."]}